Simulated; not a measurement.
{"formula": "MnSnGeO6", "space_group": "P4_2nm", "property": "magnetocrystalline anisotropy and orbital moments", "method": {"name": "r²SCAN with spin–orbit coupling, in the projected form, by second variation, without the spins' canting", "program": "dft", "known_error": "On insulators with first-row d³ or high-spin d⁵ ions in our tests, it missed the measured anisotropy by up to 0.35 meV per magnetic atom. On eight of those in the DFT code, second variation missed by up to 0.13 meV, which was half of that crystal's measured value, and gave the wrong sign for one with a tiny anisotropy. r²SCAN has no unique form for spins that can tilt. On 60 random magnets with small cells, in the DFT code but with older PAW data and coarser k-meshes, the spin–orbit part in its multicollinear form, which we trust less, differed from the projected form's by a median of 21%, and had the other sign for 6."}, "notes": ["The anisotropy is for 0 K, and includes the dipolar energy. We haven't tested the orbital moments against measurements.", "The remaining notes are on the crystal's structure and ground state.", "In our tests on oxides, the gap in r²SCAN with a U missed measured ones by 0.5 eV on average, and was about as often too wide as too narrow.", "r²SCAN+U can choose the wrong magnetic order, or give one to a crystal that really has none."], "caution": "Some of these results are doubtful; see the notes after them.", "structure": {"cell": {"a": 4.526, "c": 8.97}, "sites": [["Mn", "2a", 0, 0, 0], ["Sn", "2a", 0, 0, 0.3329], ["Ge", "2a", 0, 0, 0.6657], ["O", "4c", 0.1815, 0.1815, 0.8316], ["O", "4c", 0.2003, 0.2003, 0.5096], ["O", "4c", 0.2014, 0.2014, 0.1571]], "relaxed_in": "r²SCAN+U (U = 1.7 eV on Mn)", "starting_structure": "a calculated one from the Alexandria database"}, "values": {"anisotropy_constant_MJ_per_m3": -0.12, "anisotropy_energy_meV_per_magnetic_atom": -0.066, "easy_plane_at_right_angles_to": "c", "direction_is_clear_of_the_known_error": false, "field_that_turns_it_out_of_the_plane_T": 0.77, "spin_magnetisation_T": 0.38, "orbital_moments_μB": {"spins along c": {"Mn": -0.015}, "spins along a": {"Mn": -0.016}}}, "ground_state": {"method": "r²SCAN+U", "program": "dft", "energy_above_hull_meV_per_atom": 42, "magnetic_order": "ferromagnetic"}, "notes_on_the_results": {"notes": ["Spin–orbit coupling is added to the collinear state by second variation. In r²SCAN the spin moments within atomic spheres are Mn 2.53 μB. This calculation leaves out the U, so its moments and gap differ from the ground state's. Without spin–orbit coupling, and on a rough k-mesh, the gap is about 1.4 eV.", "The spins come out lying in the plane at right angles to c. Along c they cost 0.066 meV per magnetic atom more, so K = −0.116 MJ/m³, to within about 0.009 from the k-points and their smearing. In our tests on insulators semilocal functionals have missed by as much as this K, so which direction is easiest is in some doubt.", "In meV per magnetic atom, the energy along a less that along c is made of −0.065 from spin–orbit coupling in second variation and −0.001 from the dipolar fields between the atoms (without a sample's shape). Half the change in each element's spin–orbit energy is Mn −0.058, Sn −0.001, Ge +0.000, O −0.006. That splits what two elements cause together equally between them, and would add up to the first part if second order were exact.", "Orbital moments are means over a site's atoms, projected on orthogonalised (Löwdin) atomic orbitals, in second variation, and positive where parallel to the atom's spin.", "As a magnet it has no easy axis, and so no magnetic hardness.", "The dipolar part is summed over the spin density of the run without spin–orbit coupling. It leaves out each atom's field on itself, taking an atom to be all the points that lie nearest to it. With touching spheres as the atoms, it would be −0.006 meV per magnetic atom, in place of −0.001.", "In its projected form, r²SCAN sees the spin density only along the direction that is being tested, so a tilt of the spins away from that direction has no exchange field. Symmetry lets the spins cant when they lie along some of these directions. The projected form leaves out the energy of that canting, which can exceed the whole anisotropy, and reverse its sign. Second variation in the multicollinear form, which includes canting but can also give an ion a false anisotropy, above all one of spin ½, would make the whole energy along a less that along c −0.077 meV per magnetic atom, in place of −0.066.", "The finest k-mesh has 600 points, with a smearing of 0.05 eV. The directions are compared by their free energies at that smearing. The PAW data and the cutoff, of 594 eV, are the defaults of the DFT code."]}, "run_times": {"this_property": ["r²SCAN single point (18 atoms, 75 k-points, spin-polarised): 28 s on 4 vCPUs (Intel Xeon).", "NumPy and SciPy, dipolar sum over the spin density: 17 s on 4 vCPUs (Intel Xeon).", "r²SCAN single point with force-theorem magnetic anisotropy, continued from the converged state, 2 runs (18 atoms, 75 k-points, 600-point k-mesh for the non-self-consistent bands, spin-polarised): 4.3 to 5.5 min each on 4 vCPUs (Intel Xeon).", "Together these used 42 vCPU-minutes."]}}